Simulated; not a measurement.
{"formula": "K3In2As3", "space_group": "Cmce", "property": "refractive index and optical absorption", "method": {"name": "r²SCAN+rVV10 by independent particles, moved to HSE06's gap, without excitons, local fields, phonons or spin–orbit coupling", "program": "dft", "known_error": "In our tests on 54 crystals with direct gaps over 1.2 eV, it missed the refractive index measured below the gap by 3% on average, while Abbe numbers were about a quarter too high, and absorption near the edge was often only half the measured."}, "notes": ["The onsets share the error of HSE06's gap. In our tests on 150 semiconductors to which it gave 1 to 4 eV, HSE06 missed the measured gap by 0.3 eV on average, and was up to about 1 eV too narrow in ionic ones.", "The remaining notes are on the crystal's structure and ground state.", "The gap in r²SCAN+rVV10 is typically 20 to 30% too narrow, by our tests."], "caution": "The crystal's structure or ground state is in some doubt; see the notes after the results.", "values": {"refractive_index_at_long_wavelengths": 2.78, "electronic_permittivity": 7.71, "refractive_index_at_589_nm": 3.32, "refractive_index_at_589_nm_by_polarisation": {"along a": 3.6, "along b": 3.3, "along c": 3.06}, "birefringence_at_long_wavelengths": 0.228, "birefringence_at_589_nm": 0.54, "abbe_number": null, "onset_of_direct_absorption_at_1_per_μm_eV": 1.58, "onset_above_band_gap_eV": 0.15, "onset_of_direct_absorption_at_10_per_μm_eV": 2.16, "direct_absorption_at_589_nm_per_μm": 9.6, "efficiency_of_an_ideal_solar_cell_0.5_μm_thick_by_direct_absorption_percent": 28.2}, "structure": {"cell": {"a": 19.758, "b": 6.766, "c": 14.759}, "sites": [["K", "8f", 0, 0.1541, 0.1393], ["K", "16g", 0.1573, 0.2278, 0.8246], ["In", "8d", 0.239, 0, 0], ["In", "8d", 0.4166, 0, 0], ["As", "8f", 0, 0.1655, 0.3814], ["As", "16g", 0.1741, 0.2259, 0.5988]], "relaxed_in": "r²SCAN+rVV10", "starting_structure": "a measured one from the Crystallography Open Database"}, "ground_state": {"method": "r²SCAN+rVV10", "program": "dft", "energy_above_hull_meV_per_atom": 0, "magnetic_order": "none"}, "notes_on_the_results": {"notes": ["Every transition is moved up by 0.28 eV, which makes the least direct gap 1.44 eV, as in HSE06. That is also its band gap, to within 0.02 eV.", "The transition across r²SCAN+rVV10's least direct gap, at Γ, is allowed: its Kane energy 2|p|²/m is 1.87 eV, as a mean over polarisations (0.00 along a, 5.6 along b and 0.00 along c). Another strong transition lies only 0.14 eV higher, and isn't counted.", "Some polarisation reaches 1 per μm at 1.48 eV, and at 1.67 eV all of them do, a spread of 0.19 eV. By axis, it is first reached at 1.60 eV along a, 1.48 eV along b and 1.67 eV along c.", "Up to 8 eV, the mean ε₂, smoothed by 0.1 eV, has peaks of 11 at 3.5 eV and 11 at 4.5 eV.", "Light of 589 nm lies above the direct gap, so the index there is the real part of a complex one, which we haven't tested and which can change fast with the wavelength. The mean index doesn't rise from 656 nm to 486, where it is 3.30 and 3.26, so it has no Abbe number.", "Sunlight (AM1.5G) offers 31.6 mA/cm² above the band gap of 1.43 eV, of which a film 500 nm thick on a mirror, with no reflection at its front, absorbs 27.1. With only the radiative loss of a perfect absorber with that gap, a film's efficiency would be 28.2%.", "The remaining notes are on the crystal's structure and ground state.", "Learned potentials relaxed some other structures of this formula and put them higher, and DFT didn't calculate them, so one may still be lower."]}, "run_times": {"this_property": ["HSE06 single point with band energies (32 atoms, 6 k-points, bands at 5 k-points): 40 s on 32 vCPUs (AMD EPYC).", "r²SCAN+rVV10 single point with independent-particle optics (32 atoms, 16 k-points, 8-point k-mesh for the optics, 367 bands, k·p interpolation between the k-points): 90 s on 16 vCPUs (AMD EPYC).", "r²SCAN+rVV10 single point with independent-particle optics (32 atoms, 16 k-points, 1 k-point for the optics, 51 empty bands): 36 s on 16 vCPUs (AMD EPYC).", "Together these used 55 vCPU-minutes."]}}